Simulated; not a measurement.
{"formula": "Dy3Cu4Ge4", "space_group": "Immm", "property": "electric field gradients and quadrupole couplings", "method": {"name": "r²SCAN", "program": "our DFT code", "known_error": "In our tests on 74 crystals, 83 quadrupole couplings of various elements lay typically 10% from the measured ones, and within 25% four times in five, though small ones can be far off."}, "notes": ["The gradients are for atoms at rest. Vzz is the tensor's principal value of largest size. A coupling is the size of eQVzz/h, for the isotope's tabulated quadrupole moment Q (Stone, IAEA, INDC(NDS)-0833, 2021). A site's number counts its element's sites in the structure's order.", "In our tests on five metals of lanthanides with 4f in the core, each relaxed in both codes, our DFT code's and VASP's gradients at atoms other than the lanthanide and Pt differed by up to a quarter, and small ones and their asymmetries by more.", "Any hyperfine field from the 4f moments of Dy is left out.", "The remaining notes are on the crystal's structure and ground state.", "Dy is calculated as trivalent, with its 4f electrons held in the core, so their moment and levels are left out. Its PAW file is pslibrary's, regenerated with an added f projector that was set by agreement with VASP."], "caution": "Some of these results are doubtful; see the notes after them.", "values": {"sites": {"Dy1": {"Vzz_1e21_V_per_m2": null}, "Dy2": {"Vzz_1e21_V_per_m2": null}, "Cu": {"Vzz_1e21_V_per_m2": -1.73, "asymmetry": 0.73, "Vzz_axis": "at 51° to its shortest bond (to Ge)", "isotope": "63Cu", "quadrupole_coupling_size_MHz": 9.22, "highest_NQR_line_MHz": 5.0}, "Ge1": {"Vzz_1e21_V_per_m2": 7.76, "asymmetry": 0.53, "isotope": "73Ge", "quadrupole_coupling_size_MHz": 36.8, "highest_NQR_line_MHz": 5.99}, "Ge2": {"Vzz_1e21_V_per_m2": 7.48, "asymmetry": 0.68, "isotope": "73Ge", "quadrupole_coupling_size_MHz": 35.4, "highest_NQR_line_MHz": 5.68}}}, "structure": {"cell": {"a": 4.172, "b": 6.606, "c": 13.844}, "sites": [["Dy", "2a", 0, 0, 0], ["Dy", "4j", 0.5, 0, 0.3692], ["Cu", "8l", 0, 0.3111, 0.3313], ["Ge", "4h", 0, 0.1909, 0.5], ["Ge", "4i", 0, 0, 0.2167]], "relaxed_in": "r²SCAN", "starting_structure": "a measured one from the Crystallography Open Database"}, "ground_state": {"method": "r²SCAN", "program": "our DFT code", "energy_above_hull_meV_per_atom": 0, "magnetic_order_without_4f_moments": "none"}, "notes_on_the_results": {"notes": ["In 10²¹ V/m², Vzz comes out as +6.0 (asymmetry 0.98) at Dy1 and +6.6 (asymmetry 0.12) at Dy2. That isn't given as a value, since the 4f electrons are frozen as a round shell, which leaves out their own gradient.", "By Löwdin's projections, Cu's d orbitals hold 9.71 electrons, and dxy + dx²−y² − (dxz + dyz)/2 − dz² is +0.01, with z along the axis of Vzz. These counts move charge from anions to cations, so they compare only between sites with like neighbours, and to about 0.03 electron. A positive imbalance makes Vzz more positive, but uneven p orbitals, which aren't counted, often outweigh it.", "At Ge1 and Ge2, a coarser mesh of k-points may change the gradient by up to a quarter, or by 0.04 × 10²¹ V/m² where it is small.", "Where the asymmetry is near 1, Vzz's sign and axis say little."]}, "run_times": {"this_property": ["Our DFT code, r²SCAN single point with electric field gradients (11 atoms, 1,024 k-points): 21 s on 16 vCPUs (AMD EPYC).", "Our DFT code, r²SCAN single point with electric field gradients (11 atoms, 480 k-points): 38 s on 4 vCPUs (AMD EPYC).", "Our DFT code, r²SCAN single point (11 atoms, 480 k-points): 55 s on 4 vCPUs (AMD EPYC).", "Together these used 12 vCPU-minutes."]}}